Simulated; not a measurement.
{"molecule": "AlMe3(OMe2)", "what": "The cross section and rate for the ionisation of (dimethyl ether)trimethylaluminium by electrons, with its polarisability, in the gas", "formula": "C5H15AlO", "ligands": {"Me": "methyl", "OMe2": "dimethyl ether"}, "about": "Each species is calculated as one molecule in vacuum, in its lowest form found. Molecules are chosen to fill series, and some have never been made.", "series": ["The ions of MMe3(OMe2), in the gas", "The ions of Al(OMe2)X3, in the gas", "The ions of AlMe3L (L neutral), in the gas"], "method": {"structure": "The lowest form found of the neutral, a singlet, from starts that the learned potential OrbMol-v2 proposed. It was relaxed in ωB97X-D3(BJ), in PySCF.", "cross_section": "The binary-encounter-Bethe (BEB) model of Kim and Rudd (Phys. Rev. A 50, 3954), a formula with no fitted constant, on the binding and kinetic energies of Hartree–Fock orbitals from PySCF 2.15.1. Those are in def2-TZVP. The level with the largest share (98%) of the orbital that ωB97X-D3(BJ)'s ion lacks is moved to ωB97M-V's vertical ionisation energy, as is any that lies above that, and the others keep Hartree–Fock's energies, which are often too deep. The rates depend strongly on those levels, so they're rougher than the peak. It's the total over all the ions that a collision gives, but leaves out excitation followed by autoionisation. Orbitals of like energies are listed together. Atoms beyond Ne have that basis uncontracted, and SBKJC core potentials, after Huo and Kim (Chem. Phys. Lett. 319, 576). Ionisation from those cores is left out.", "on_G₀W₀'s_levels": "The same sum, on ωB97X-D3(BJ)'s orbitals in that basis, with their binding energies from PySCF's G₀W₀ (density-fitted, by analytic continuation), and with no level moved. Each estimates a band of the photoelectron spectrum, without spin–orbit coupling, though beyond about 20 eV a real band often breaks up into satellites. Levels that DFT puts deeper than 40 eV only keep DFT's energies, and are marked so. A level's make-up is Löwdin's, in the free atoms' orbitals.", "dipole_and_polarisability": "ωB97M-V without its VV10 term, in PySCF, with all electrons in x2c-TZVPPall and diffuse functions. The polarisability is the electronic part alone, from the dipole in small static fields."}, "checks_against_measurements": ["On 13 measured peak cross sections of main-group molecules (etchants, CO2 and halides of Si, Ga, Ge and Sn), BEB on Hartree–Fock's levels is off by a mean of 1.54 Å² (20.6%), and it misses the limits that were set beforehand (20% in values, 50% in their differences, and 85% of those with the right sign). Its mean signed error is -9.8%, and its largest is 3.71 Å². Its differences between related molecules are 38% off, and 10 of the 11 that are clearly not zero have the right sign. On those 13, BEB on G₀W₀'s levels is off by 22.7%, and misses the limits too. On 7 more (alcohols, oxides of nitrogen and C2H2), which are too few to judge, the two are off by 12.5% and 20.6%, or 16.1% and 19.5% with a rough value for SiMe4.", "The rates, and the cross sections away from the peak, aren't checked.", "On 240 measured photoelectron bands up to 20 eV, of 50 small closed-shell molecules with no metal (matched in order), G₀W₀ is off by a mean of 0.24 eV (1.6%) and at most 1.0 eV, which passes the limit of 3% that was set beforehand. On 58 measured first bands of closed shells, many with heavy atoms, G₀W₀ is off by a mean of 0.15 eV (1.3%) and at most 0.5 eV, which passes the limit of 3% that was set beforehand. Radicals' aren't checked.", "On 16 measured polarisabilities (of hydrides, halides, three metallocenes and OsO4), ωB97M-V is off by a mean of 0.31 Å³ (3.6%), which passes the limit of 6% that was set beforehand, as do its trends. It had no case like this one, so this counts as unchecked."], "vertical_ionisation_energy_eV": {"ωB97M-V": 8.93, "PBE0-D3(BJ)": 8.63, "r²SCAN-D4": 8.45, "B2GP-PLYP-D3(BJ)": 8.88, "CCSD(T)": 9.05}, "Hartree–Fock_orbitals_[binding_eV,kinetic_eV,electrons]": [[9.9, 28.0, 4, "moved to the ionisation energy"], [12.4, 28.7, 2], [13.5, 25.7, 4], [13.6, 29.1, 2], [13.6, 41.0, 2], [13.9, 24.9, 6], [15.3, 38.1, 2], [15.6, 32.7, 2], [16.1, 28.0, 2], [18.7, 43.7, 2], [19.2, 38.1, 2], [19.7, 38.5, 2], [23.9, 32.3, 4], [24.4, 30.4, 2], [25.1, 41.7, 2], [27.6, 40.6, 2], [39.2, 68.4, 2], [305.3, 436.0, 10], [561.4, 794.4, 2]], "BEB_cross_section_Å²": {"10 eV": 0.407, "12 eV": 1.17, "15 eV": 2.94, "20 eV": 7.26, "30 eV": 13.6, "50 eV": 18.7, "70 eV": 19.7, "100 eV": 19.0, "200 eV": 14.9, "500 eV": 8.67, "1000 eV": 5.24}, "its_peak": {"eV": 72, "Å²": 19.7}, "BEB_rate_coefficient_for_Maxwellian_electrons_m³_per_s": {"kT = 2 eV": {"value": 6.2e-16, "with_the_methods'_highest_and_lowest_ionisation_energies": [5.8e-16, 8.2e-16]}, "kT = 3 eV": {"value": 4.5e-15, "with_the_methods'_highest_and_lowest_ionisation_energies": [4.3e-15, 5.3e-15]}, "kT = 5 eV": {"value": 2.7e-14, "with_the_methods'_highest_and_lowest_ionisation_energies": [2.7e-14, 3e-14]}, "kT = 10 eV": {"value": 1.4e-13, "with_the_methods'_highest_and_lowest_ionisation_energies": [1.4e-13, 1.4e-13]}}, "on_G₀W₀'s_levels": {"G₀W₀_levels_[binding_eV,kinetic_eV,electrons,make-up]": [[9.3, 28.9, 4, "76% C 2p"], [11.5, 37.3, 2, "48% C 2p, 27% O 2p"], [12.3, 44.4, 2, "40% O 2p, 30% C 2p"], [12.9, 26.1, 6, "58% C 2p, 39% H 1s"], [13.2, 24.6, 6, "58% C 2p, 36% H 1s"], [14.3, 38.7, 2, "38% C 2p, 27% O 2p"], [14.8, 32.8, 2, "56% C 2p, 36% H 1s"], [15.4, 28.6, 2, "60% C 2p, 37% H 1s"], [17.6, 35.4, 2, "45% C 2p, 31% O 2p"], [17.6, 44.8, 2, "40% C 2p, 36% O 2p"], [18.0, 37.2, 2, "37% C 2p, 37% O 2p"], [21.1, 32.4, 6, "50% C 2s, 39% H 1s"], [22.6, 42.9, 2, "34% C 2s, 34% H 1s"], [24.7, 42.3, 2, "46% C 2s, 27% H 1s"], [33.6, 68.6, 2, "61% O 2s"], [279.4, 435.5, 10, "99% C 1s", "DFT's"], [525.0, 793.8, 2, "100% O 1s", "DFT's"]], "BEB_cross_section_Å²": {"10 eV": 0.24, "12 eV": 0.97, "15 eV": 3.29, "20 eV": 8.09, "30 eV": 15.0, "50 eV": 20.4, "70 eV": 21.3, "100 eV": 20.5, "200 eV": 16.0, "500 eV": 9.28, "1000 eV": 5.6}, "its_peak": {"eV": 70, "Å²": 21.3}, "BEB_rate_coefficient_for_Maxwellian_electrons_m³_per_s": {"kT = 2 eV": 5.8e-16, "kT = 3 eV": 4.6e-15, "kT = 5 eV": 2.9e-14, "kT = 10 eV": 1.5e-13}, "agreement": "Its first level, at 9.24 eV, is 4% above ωB97M-V's vertical ionisation energy. Its peak is 8% above that on Hartree–Fock's levels, and its rate at kT = 3 eV is 3% above theirs."}, "in_ωB97M-V": {"dipole_moment_D": 4.6, "mean_polarisability_Å³": 14.5}, "atoms_in_ωB97X-D3(BJ)_Å": "Al 0.000 0.000 0.000; C 0.380 -1.295 -1.441; H -0.520 -1.562 -2.025; H 1.090 -0.849 -2.162; H 0.845 -2.236 -1.097; C -0.731 1.749 -0.552; H -0.037 2.234 -1.262; H -0.870 2.466 0.277; H -1.697 1.660 -1.081; C 1.204 -0.019 1.569; H 0.827 0.579 2.418; H 2.186 0.414 1.303; H 1.413 -1.036 1.949; C -1.534 -2.222 1.180; O -1.642 -0.840 0.824; C -2.319 -0.061 1.816; H -1.026 -2.729 0.352; H -2.543 -2.642 1.318; H -0.947 -2.333 2.105; H -2.368 0.967 1.441; H -1.763 -0.088 2.767; H -3.336 -0.460 1.960", "run_times": ["ωB97X-D3(BJ) relaxations of a neutral species, with its vibrations, and its single points in four functionals and with spin–orbit coupling, and its ions at that structure, its Hartree–Fock orbitals and its dipole in small fields, in PySCF (22 atoms): 628 s on 8 vCPUs (AMD EPYC).", "ωB97X-D3(BJ) single points of a neutral and its cation, with the neutral's Hartree–Fock orbitals and G0W0 levels, in PySCF (22 atoms): 64 s on 8 vCPUs (AMD EPYC)."]}